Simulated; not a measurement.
{"material": "amorphous Zn₆₄Si₂₈In₈ oxide", "family": "amorphous oxide semiconductors", "design": {"base": "Zn", "second": "Si", "second_percent": 28, "third": "In", "third_percent": 8, "fourth": null, "fourth_percent": 0}, "nominal_atomic_percent": {"In": 3.45, "O": 56.9, "Si": 12.07, "Zn": 27.59}, "method": "One cell of this glass, which learned potentials quenched from the melt and DFT then relaxed. One cell's values scatter about the glass's. Springs kept the hot anions from pairing. So fast a quench leaves more disorder than a real glass has, and the composition may really crystallise or unmix. VASP then calculated the cells in r²SCAN+rVV10 at one k-point, without spin. A cell counts as relaxed if no force is over 0.15 eV/Å. A learned potential proposes how the ions follow a strain or a field, and directions in which it slides are pinned. That can leave one cell's modulus a fifth too high. The moduli are Voigt's averages, an upper bound. Neighbours are counted within 1.32 times the cation's usual distance to its three nearest anions, and their means are over the cations. The mean bond length averages each kind of bond's median. The formation energy is from the elements' crystals and molecules, whose runs had their own cutoff and k-meshes, with no correction. The electrons' responses are plain r²SCAN's. ε∞ is from our DFT code, by perturbation theory on a 3×3×3 mesh, with the cells as VASP had relaxed them. The ions' part of κ is VASP's, with Born charges from a finite field at one k-point. The spectrum is VASP's, of independent electrons on a 3×3×3 mesh, with the empty bands raised by HSE06's shift. Tauc's line is fitted where α is 30,000 to 200,000 per cm, and no gap is given where it ends well below the cells' lowest transitions. The index is at 633 nm, from our DFT code's ε∞, with that spectrum's dispersion.", "check_against_measurements": {"summary": "Against measurements on dense films and bulk glasses of oxides and oxynitrides, this method's mean error, and its root-mean-square error in a change, were: density 1% low and 5% (45 cases); Young's modulus 18% low and 21% (29 cases); index 1% high and 3% (34 cases); dielectric constant κ 3% low and 37% (76 cases); Tauc gap 13% low and 23% (31 cases, and 1 with no value). Over amorphous materials of all sorts, they were 1% high and 2% for 50 bond lengths, and 1% high and 13% for 53 coordination numbers. No formation energy or thermal conductivity was compared. Those cases had ε∞ from VASP's finite field at one k-point, so the index and κ with our DFT code's ε∞ haven't been compared with measurements.", "properties": {"density": {"bar": "met", "least_change_taken_as_resolved": "12%"}, "Young's modulus": {"bar": "missed, with an error in a change of 21% (23% among films), against a bar of 11% and 64% for predicting no change", "least_change_taken_as_resolved": "26%"}, "refractive index": {"bar": "missed, with an error in a change of 4.1% among films, against a bar of 3.5% and 19% for predicting no change", "least_change_taken_as_resolved": "7%"}, "dielectric constant κ": {"bar": "missed, with an error in a change of 37% (45% among films), against a bar of 15% and 90% for predicting no change", "least_change_taken_as_resolved": "57%"}, "mean bond length": {"bar": "missed, with an error in a change of 2.7% among films, against a bar of 2% and 22% for predicting no change", "least_change_taken_as_resolved": "4%"}, "mean coordination number": {"bar": "missed, with an error in a change of 13% (15% among films), against a bar of 10% and 69% for predicting no change", "least_change_taken_as_resolved": "17%"}}}, "atoms_in_the_cell": {"In": 4, "O": 58, "Si": 12, "Zn": 28}, "density_g_per_cm3": 4.747, "youngs_modulus_gpa": 80.126, "mean_coordination": 4.364, "mean_bond_length_angstrom": 1.929, "formation_energy_ev_per_atom": -2.056, "static_dielectric_constant": 11.312, "refractive_index": 1.884, "bulk_modulus_gpa": 88.671, "shear_modulus_gpa": 29.69, "electronic_dielectric_constant": 3.437, "hse06_gap_between_levels_at_gamma_ev": 2.987, "failures": [], "structure_from_the_learned_potential": {"cubic_cell_side_angstrom": 10.861, "positions_angstrom": {"In": [[0.99, 7.055, 9.009], [5.521, 4.893, 1.069], [3.482, 8.011, 4.046], [6.453, 10.012, 4.882]], "O": [[4.106, 4.199, 10.291], [0.946, 4.123, 10.249], [4.156, 1.441, 5.665], [10.313, 9.188, 2.333], [2.959, 6.77, 9.999], [8.441, 10.513, 4.339], [3.99, 4.679, 2.57], [6.823, 8.137, 5.947], [8.057, 5.321, 3.886], [8.787, 6.243, 6.611], [7.192, 10.697, 9.491], [4.951, 8.465, 9.26], [8.783, 9.748, 7.545], [5.325, 3.719, 4.611], [3.227, 1.965, 0.191], [1.346, 3.321, 2.692], [10.45, 1.405, 3.767], [0.492, 7.258, 0.183], [4.117, 1.76, 3.195], [10.104, 5.269, 2.188], [8.348, 1.505, 7.885], [10.47, 8.654, 5.377], [5.047, 6.448, 4.08], [0.978, 0.779, 9.279], [5.418, 2.118, 9.111], [8.856, 2.797, 5.626], [10.496, 3.176, 7.63], [7.573, 5.537, 1.288], [10.015, 5.959, 8.979], [5.666, 6.369, 10.526], [6.875, 8.498, 3.173], [4.702, 6.089, 7.324], [6.342, 10.793, 7.001], [1.849, 7.023, 3.004], [1.808, 0.773, 2.404], [3.617, 0.108, 8.487], [8.217, 0.702, 1.003], [1.932, 9.632, 4.521], [10.536, 0.775, 6.604], [5.812, 2.871, 0.716], [1.993, 5.806, 7.587], [3.181, 5.146, 5.257], [4.219, 7.888, 1.096], [0.264, 4.838, 5.16], [7.979, 4.477, 8.46], [8.783, 2.879, 10.435], [1.028, 8.953, 8.151], [4.955, 10.625, 0.751], [2.569, 3.255, 7.617], [9.68, 10.084, 10.196], [10.597, 1.92, 1.181], [7.635, 7.159, 8.788], [7.607, 8.992, 0.633], [2.961, 7.656, 6.036], [1.99, 9.544, 0.343], [8.467, 3.142, 2.255], [4.603, 9.725, 3.778], [6.461, 1.323, 4.367]], "Si": [[3.296, 6.17, 6.61], [4.638, 2.673, 10.466], [8.549, 5.953, 8.19], [7.672, 10.837, 7.895], [5.057, 2.097, 4.47], [0.617, 1.841, 2.632], [8.548, 4.854, 2.408], [4.394, 4.965, 4.155], [8.194, 10.312, 10.771], [4.415, 7.403, 10.377], [8.954, 2.164, 0.993], [9.596, 2.081, 6.87]], "Zn": [[8.373, 1.662, 4.105], [2.235, 7.645, 1.092], [1.162, 2.211, 10.533], [8.538, 9.245, 2.769], [0.527, 8.376, 3.631], [7.417, 7.21, 10.736], [10.008, 3.949, 9.293], [3.132, 0.098, 1.116], [2.233, 9.984, 9.366], [6.929, 6.924, 4.349], [10.324, 10.614, 4.92], [0.939, 5.165, 3.454], [3.157, 2.935, 2.063], [2.704, 4.555, 9.09], [5.567, 9.231, 1.901], [9.238, 4.744, 5.412], [5.069, 10.357, 9.746], [1.395, 8.845, 6.249], [2.249, 1.538, 8.084], [8.804, 8.215, 6.273], [0.07, 9.276, 0.572], [10.496, 10.456, 8.349], [7.227, 2.894, 9.167], [3.09, 0.237, 4.028], [4.84, 1.177, 7.398], [0.174, 5.419, 0.56], [5.952, 7.503, 7.681], [1.198, 4.034, 6.55]]}}, "structure_relaxed_by_dft": {"cubic_cell_side_angstrom": 10.754, "positions_angstrom": {"In": [[1.014, 6.928, 8.945], [5.475, 4.862, 0.984], [3.482, 7.968, 3.979], [6.355, 9.96, 4.921]], "O": [[4.033, 4.148, 10.157], [0.965, 4.051, 10.147], [4.091, 1.496, 5.363], [10.246, 9.122, 2.456], [2.924, 6.764, 9.929], [8.465, 10.349, 4.55], [3.945, 4.695, 2.462], [6.703, 8.084, 5.938], [7.973, 5.308, 3.86], [8.605, 6.158, 6.534], [7.104, 10.673, 9.427], [4.895, 8.436, 9.109], [8.649, 9.673, 7.497], [5.378, 3.703, 4.418], [3.17, 1.927, 0.161], [1.346, 3.32, 2.68], [10.381, 1.408, 3.794], [0.462, 7.181, 0.218], [4.261, 1.778, 2.87], [10.033, 5.246, 2.198], [8.333, 1.498, 7.815], [10.415, 8.383, 5.434], [5.012, 6.422, 4.012], [0.799, 0.723, 9.243], [5.26, 2.044, 8.92], [8.817, 2.772, 5.596], [10.499, 3.138, 7.579], [7.524, 5.497, 1.248], [9.955, 5.865, 8.843], [5.618, 6.326, 10.348], [6.782, 8.522, 3.232], [4.745, 5.953, 7.226], [6.196, 0.031, 6.951], [1.876, 6.947, 2.99], [1.848, 0.779, 2.464], [3.365, 0.087, 8.138], [8.102, 0.675, 1.104], [1.775, 9.675, 4.625], [10.625, 0.794, 6.57], [5.881, 2.869, 0.497], [2.052, 5.641, 7.515], [3.196, 5.029, 5.179], [4.237, 7.85, 1.101], [0.287, 4.814, 5.129], [7.876, 4.422, 8.45], [8.722, 2.779, 10.343], [0.994, 8.832, 8.166], [4.944, 10.57, 0.564], [2.601, 2.939, 7.457], [9.506, 9.879, 10.223], [10.509, 1.863, 1.212], [7.618, 7.134, 8.739], [7.4, 8.893, 0.683], [2.971, 7.547, 5.965], [1.976, 9.487, 0.42], [8.399, 3.13, 2.263], [4.495, 9.711, 3.716], [6.476, 1.276, 4.214]], "Si": [[3.334, 6.06, 6.528], [4.565, 2.612, 10.303], [8.456, 5.887, 8.123], [7.54, 0.035, 7.817], [5.096, 2.091, 4.204], [0.638, 1.832, 2.646], [8.477, 4.826, 2.397], [4.39, 4.931, 4.043], [8.016, 10.205, 10.73], [4.391, 7.394, 10.257], [8.869, 2.118, 1.033], [9.568, 2.053, 6.827]], "Zn": [[8.384, 1.567, 4.126], [2.235, 7.577, 1.079], [1.156, 2.134, 10.418], [8.477, 9.203, 2.893], [0.476, 8.118, 3.708], [7.396, 7.116, 10.67], [9.889, 3.88, 9.225], [3.195, 0.101, 1.191], [2.196, 9.972, 9.349], [6.88, 6.887, 4.358], [10.457, 10.422, 4.856], [0.965, 5.139, 3.434], [3.106, 2.961, 1.967], [2.634, 4.321, 8.924], [5.567, 9.231, 1.816], [9.155, 4.707, 5.374], [4.928, 10.384, 9.391], [1.438, 8.745, 6.307], [1.61, 1.317, 7.603], [8.687, 8.166, 6.219], [0.068, 9.174, 0.675], [10.279, 10.187, 8.425], [7.078, 2.871, 9.205], [3.031, 0.309, 4.089], [4.301, 1.565, 7.246], [0.213, 5.336, 0.576], [5.908, 7.439, 7.644], [1.288, 3.956, 6.423]]}}, "run_times": ["r²SCAN response to a field in our DFT code, 4 runs (100 to 102 atoms): 25 to 28 s each on one H100."]}